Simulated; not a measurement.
{"formula": "Mg2GeSiN4", "space_group": "Pmn2_1", "property": "second-order optical susceptibility", "method": {"name": "r²SCAN perturbation theory to third order, for the electrons at low frequency with the ions held", "program": "The DFT code, with our own scripts for the figures over directions", "known_error": "In our tests on 17 crystals with gaps over 1.5 eV in r²SCAN, a main entry was typically 15% from the one measured with infrared light and at worst 3 times it, in NaNO₂, and small entries were far rougher."}, "notes": ["The response has local fields but no excitons, and keeps r²SCAN's own gap, which is about 3.1 eV on its k-mesh, though a mesh can miss the band edges.", "d is half of χ⁽²⁾, in Voigt's notation with x, y and z along a, b and c. Symmetry, and Kleinman's at low frequency, gives the entries that aren't listed, and all change sign in the inverted crystal.", "A powder's d is Kurtz and Perry's root mean square over orientations, which ignores phase matching. The largest d is a size, without its sign.", "Miller's ratio is the powder's d over the cube of the mean linear susceptibility.", "The remaining notes are on the crystal's structure and ground state.", "The gap in r²SCAN is typically 20 to 30% too narrow, by our tests."], "structure": {"cell": {"a": 6.137, "b": 5.701, "c": 5.083}, "sites": [["Mg", "4b", 0.2497, 0.1688, 0], ["Ge", "2a", 0, 0.3494, 0.4904], ["Si", "2a", 0, 0.657, 0.99], ["N", "2a", 0, 0.377, 0.1261], ["N", "2a", 0, 0.6393, 0.6487], ["N", "4b", 0.2395, 0.8121, 0.0858]], "relaxed_in": "r²SCAN", "starting_structure": "a calculated one from the Alexandria database"}, "values": {"powder_d_pm_per_V": 0.89, "largest_d_with_pump_and_harmonic_polarised_alike_pm_per_V": 1.4, "light_polarised_for_that_d": "at θ = 58° from z and φ = 90° from x", "d_pm_per_V": {"d32": 1.32, "d33": -0.69, "d31": -0.59}, "refractive_indices_for_light_polarised": {"along a": 2.143, "along b": 2.041, "along c": 2.109}, "miller_ratio_pm_per_V": 0.023}, "ground_state": {"method": "r²SCAN", "program": "dft", "energy_above_hull_meV_per_atom": 55, "magnetic_order": "none"}, "run_times": {"this_property": ["r²SCAN DFPT Raman tensors and χ⁽²⁾ with their ground state (16 atoms, 3×3×3 k-mesh, 252-point k-mesh for the density and further k-points of its own for the field's response): 80 s on 16 vCPUs (AMD EPYC)."]}}